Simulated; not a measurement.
{"formula": "Fe3GeTe2", "space_group": "P6_3/mmc", "property": "Bader charges", "method": {"name": "r²SCAN+rVV10, with Bader's analysis of the density", "program": "our DFT code", "known_error": "In our tests on over 100 crystals, our DFT code's and VASP's mean charges of an element differed by 0.01 e in the median, and by about 0.3 e at most, in perchlorates, where our DFT code's match a calculation with all the electrons."}, "notes": ["Sites are numbered by element in the order of the structure's list, and are given only where an element's atoms differ by 0.05 e or more.", "A Bader charge is not an oxidation state: in a salt it's usually smaller, and in an alloy it also counts how the atoms share the space.", "Our own script averages the atoms' charges, and gives any maximum of the density on a bond between two like atoms of a non-metal or metalloid to those atoms.", "Electrons between the atoms, as in an electride, count as an atom's unless the density has a maximum there.", "The values leave out spin–orbit coupling.", "The remaining notes are on the crystal's structure and ground state.", "r²SCAN+rVV10 can give a metal moments that are too large, or that the real one lacks, and can choose the wrong order."], "structure": {"cell": {"a": 4.033, "c": 16.561}, "sites": [["Fe", "2c", "1/3", "2/3", 0.25], ["Fe", "4e", 0, 0, 0.1768], ["Ge", "2d", "1/3", "2/3", 0.75], ["Te", "4f", "1/3", "2/3", 0.0925]], "relaxed_in": "r²SCAN+rVV10", "starting_structure": "a calculated one from the Materials Cloud three-dimensional crystals database, as copied in the data set Massive Atomic Diversity"}, "values": {"mean_charges_e": {"Fe": 0.3, "Ge": -0.17, "Te": -0.37}, "charges_of_unlike_sites_e": {"Fe1": 0.02, "Fe2": 0.45}, "mean_basin_volumes_Å3": {"Fe": 11.4, "Ge": 15.3, "Te": 33.5}}, "ground_state": {"method": "r²SCAN+rVV10", "program": "our DFT code", "energy_above_hull_meV_per_atom": 18, "magnetic_order": "ferromagnetic"}, "run_times": {"this_property": ["Our DFT code, r²SCAN+rVV10 single point with Bader charges (12 atoms, 432 k-points, spin-polarised): 37 s on 16 vCPUs (AMD EPYC)."]}}